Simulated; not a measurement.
{"formula": "C9H11O3N", "space_group": "P1", "property": "relaxed structure and formation energy", "method": {"name": "r²SCAN+rVV10", "program": "dft", "known_error": "On molecular and organic crystals with hydrogen in our tests, none with a Hubbard U, it put 14 formation energies 0.1 eV per atom below their measured enthalpies, and made volumes 5% too small, on average. Its competing phases and elements may have used any of our builds. Put on one zero, their energies agreed within 0.13 meV per atom in nine of ten, but about one magnetic run in fifty ended in another state."}, "notes": ["The hull is built from a list of measured and predicted phases of these elements, in the same method. Most of those were relaxed by a learned potential and then loosely by DFT, which in a few left the potential's cell as it was.", "The formation energy leaves out zero-point energy, which matters with so much hydrogen, and in our tests those of compounds rich in N–H bonds lay 0.06 to 0.19 eV per atom below their measured enthalpies.", "The cohesive energy is relative to free atoms, and not to free molecules.", "An organic compound can lie far above the hull and still keep, since its bonds change only over high barriers.", "A label such as C1 counts that element's sites, in the structure's order.", "The formation energy is relative to graphite, H₂ molecules, O₂ molecules and N₂ molecules.", "Our list of phases has no other structure of this formula, so none was compared.", "In a crystal of molecules, the gap in r²SCAN+rVV10 was typically 35 to 45% narrower than by G₀W₀ in our tests."], "values": {"formation_energy_eV_per_atom": -0.296, "energy_above_hull_meV_per_atom": 194, "cohesive_energy_eV_per_atom": 4.81, "band_gap_eV": 3.79, "gap_is_direct": false, "least_direct_gap_eV": 3.81, "density_g_per_cm3": 1.41, "volume_Å3_per_atom": 8.86, "magnetic_order": "none", "dimensions_of_bonding": 0, "is_polar": true, "nearest_neighbours_Å": {"H–O": 0.99, "H–N": 1.02, "C–H": 1.08, "C–O": 1.24, "C–C": 1.39}, "neighbours": {"C1": "2 H at 1.09 Å (108° apart), 1 N at 1.46 Å and 1 C at 1.51 Å (N–C–C 113°)", "C2": "1 H at 1.10 Å, 1 O at 1.24 Å and 1 N at 1.33 Å (O–C–N 126°)", "C3 and C5": "1 O at 1.35 to 1.36 Å and 2 C at 1.39 to 1.41 Å", "C4": "3 C (1 at 1.39, 1 at 1.40 and 1 at 1.51 Å)", "C6, C7 and C9": "1 H at 1.08 Å and 2 C at 1.39 to 1.40 Å (C–C–C 120 to 121°)", "C8": "3 H (2 at 1.09 and 1 at 1.10 Å) and 1 O at 1.42 Å", "H1, H3, H4, H5, H7, H8, H9, H10 and H11": "1 C at 1.08 to 1.10 Å", "H2": "1 O at 0.99 Å, facing 1 O at 1.75 Å (O–H···O 159°)", "H6": "1 N at 1.02 Å, facing 1 O at 1.89 Å (N–H···O 164°)", "O1": "1 C at 1.24 Å", "O2": "1 H at 0.99 Å and 1 C at 1.35 Å", "O3": "2 C at 1.36 and 1.42 Å (118° apart)", "N": "1 H at 1.02 Å and 2 C at 1.33 and 1.46 Å (C–N–C 124°)"}, "lowest_mixture_of_other_formulas": [{"formula": "C", "share_of_atoms": 0.354}, {"formula": "NH3·H2O", "space_group": "Pbca", "share_of_atoms": 0.292, "formation_energy_eV_per_atom": -0.675}, {"formula": "H2O", "space_group": "R-3", "share_of_atoms": 0.25, "formation_energy_eV_per_atom": -1.067, "structure_is_from": "the Materials Project"}, {"formula": "CH4", "space_group": "I-43m", "share_of_atoms": 0.104, "formation_energy_eV_per_atom": -0.258, "structure_is_from": "the Materials Project"}], "energy_above_that_mixture_meV_per_atom": 194}, "measured": ["Measured at 173 K: a = 4.801 Å, b = 6.552 Å, c = 7.505 Å, α = 93.62°, β = 107.04° and γ = 95.66° (Baillargeon et al., IUCrData, 2018; COD 1550336). The relaxed volume is 4.9% smaller. In the measured cell, the relaxed fractional coordinates put every atom but H within 0.10 Å of its measured place, and every H within 0.24 Å. A measured place of H is often rough, above all where it was found with X-rays, which hardly see H and put it too near the atom that it is bonded to.", "Measured: volume 9.32 Å³/atom (173 K, diffraction)."], "structure": {"cell": {"a": 4.741, "b": 6.445, "c": 7.276, "alpha": 92.09, "beta": 105.5, "gamma": 95.79}, "sites": [["C", "1a", 0, 0, 0], ["C", "1a", -0.0072, 0.6215, 0.9376], ["C", "1a", 0.0556, 0.2976, 0.4709], ["C", "1a", 0.0962, 0.0715, 0.2089], ["C", "1a", 0.2876, 0.2108, 0.596], ["C", "1a", 0.321, 0.9828, 0.334], ["C", "1a", 0.4151, 0.0516, 0.5261], ["C", "1a", 0.7282, 0.5585, 0.4318], ["C", "1a", 0.9623, 0.2285, 0.2788], ["H", "1a", 0.1885, 0.0078, 0.9405], ["H", "1a", 0.3051, 0.4054, 0.8146], ["H", "1a", 0.427, 0.8626, 0.2793], ["H", "1a", 0.5965, 0.9879, 0.6231], ["H", "1a", 0.5404, 0.4526, 0.3467], ["H", "1a", 0.6392, 0.7571, 0.9602], ["H", "1a", 0.6534, 0.6611, 0.5265], ["H", "1a", 0.7825, 0.2945, 0.1825], ["H", "1a", 0.8292, 0.6515, 0.3381], ["H", "1a", 0.8454, 0.1014, 0.9215], ["H", "1a", 0.8462, 0.4743, 0.9055], ["O", "1a", 0.2584, 0.6266, 0.9447], ["O", "1a", 0.3925, 0.2807, 0.782], ["O", "1a", 0.9408, 0.4481, 0.5537], ["N", "1a", 0.8558, 0.7857, 0.9628]], "relaxed_in": "r²SCAN+rVV10", "before_relaxation": {"source": "a measured one from the Crystallography Open Database", "space_group": "P1", "cell": {"a": 4.801, "b": 6.552, "c": 7.505, "alpha": 93.62, "beta": 107.04, "gamma": 95.66}, "sites": [["C", "1a", 0, 0, 0], ["C", "1a", 0.0002, 0.6287, 0.9309], ["C", "1a", 0.0636, 0.302, 0.4626], ["C", "1a", 0.0972, 0.0734, 0.207], ["C", "1a", 0.2855, 0.2128, 0.5873], ["C", "1a", 0.3156, 0.9863, 0.3301], ["C", "1a", 0.4073, 0.0546, 0.5211], ["C", "1a", 0.75, 0.5637, 0.4231], ["C", "1a", 0.9704, 0.2294, 0.2742], ["H", "1a", 0.1729, 0.0139, 0.9533], ["H", "1a", 0.3128, 0.4125, 0.7843], ["H", "1a", 0.4046, 0.8792, 0.2851], ["H", "1a", 0.5546, 0.9912, 0.6055], ["H", "1a", 0.5821, 0.467, 0.3471], ["H", "1a", 0.6754, 0.7634, 0.9504], ["H", "1a", 0.6824, 0.664, 0.4986], ["H", "1a", 0.817, 0.2881, 0.1901], ["H", "1a", 0.8426, 0.636, 0.3408], ["H", "1a", 0.8596, 0.0903, 0.9319], ["H", "1a", 0.8877, 0.4967, 0.9017], ["O", "1a", 0.2631, 0.6369, 0.9403], ["O", "1a", 0.3877, 0.2826, 0.7727], ["O", "1a", 0.956, 0.4541, 0.5427], ["N", "1a", 0.8624, 0.7878, 0.9582]]}}, "notes_on_the_results": {"notes": ["DFT reaches this structure both by itself and after a learned potential has taken the relaxation's first steps. No distortion of lower symmetry was looked for, except any that an order of spins or orbitals brings, so the crystal may be unstable against one.", "The strongest bonds, judged by their lengths, form separate C₉H₁₁O₃N groups, and the shortest contact between those is H–O at 1.75 Å. Between atoms other than H it is O–O at 2.70 Å.", "No moments survive from a start with parallel spins.", "The band gap is indirect, from the zone-boundary point k = (−0.5, 0.5, 0.5) to the zone-boundary point k = (0, 0.5, 0). The least direct gap lies at the zone-boundary point k = (0, 0.5, 0). Here k is in the reciprocal axes of the conventional cell."]}, "run_times": {"relaxation_and_ground_state": ["The learned potential PET-MAD, first guess at the structure, which DFT may not use (24 atoms): 18 s on 4 vCPUs (Intel Xeon).", "r²SCAN+rVV10 single point, 2 runs (24 atoms, 45 k-points, spin-polarised): 8 to 10 s each on 16 vCPUs (AMD EPYC).", "r²SCAN+rVV10 relaxation, 5 runs (24 atoms): from 6 s (45 k-points, 2 steps) to 28 s (45 k-points, 16 steps) on 16 vCPUs, summing to 77 s.", "r²SCAN+rVV10 single point with band energies, 2 runs (24 atoms, 45 k-points): 7 s (bands at 62 k-points) and 8 s (bands at 185 k-points) on 16 vCPUs (AMD EPYC).", "Together these used 31 vCPU-minutes."]}}